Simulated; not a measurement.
{"fragment": "RuF", "formula": "RuF", "covered_by": "NH*, 10 in the cell, or 9.8 a nm²", "face": "Ru(0001)", "about": "Part of a network of reactions for the thermal atomic layer deposition of Ru on itself. The slab was cut from the crystal at rev-vdW-DF2's lattice (a = 2.711, c = 4.276 Å), and is 6.4 Å thick, with its lowest 50% of atoms held. In rev-vdW-DF2's tests of this slab with Cl, CO and an adatom, a finer k-mesh than the energies' moved an energy of adsorption by up to 0.01 eV (0.5%), a wider cell (where the site was the same) by 0.01 eV (0.6%), and more held layers by 0.07 eV (3.3%), where the percentages are of those energies' mean size.", "method": "Plane-wave PAW DFT in our DFT code. rev-vdW-DF2 made the structures and vibrations, from starts that learned potentials proposed, and r²SCAN+rVV10, optB88-vdW and RPBE are single points on those structures. optB88-vdW is close kin to rev-vdW-DF2, so their agreement shows little. RPBE has no dispersion, so it binds large fragments too weakly, to the slab and to each other. A star marks what is adsorbed. Energies are electronic, with no zero-point energy unless they say so. PET-MAD ran with D3 dispersion. The slab is Ru64, with its lowest 32 atoms held, in a cell of 1.02 nm² by 22.5 Å, with a dipole correction. Its k-mesh is 2×2 shifted for structures and 3×3 shifted for energies, which are extrapolated from a Gaussian smearing of 0.2 eV. Each energy had a search for lower electronic states. rev-vdW-DF2's also tested for a magnet, and the other methods have spin only where it found one. In a bond or a structure the slab's atoms are marked (s) and the layer's (l), and z is from the slab's highest atom under the layer alone. Atoms count as bonded within 1.22 times the sum of their covalent radii plus 0.1 Å, and hollows of different stacking aren't told apart. Wavenumbers are with the slab held still, so by the reduced mass the stretch of a bond to one of its atoms is too low, by up to about half where that atom is much the lighter. The layer is held still too, so the stretch of a heavy atom's bond to one of its light atoms can be several times too low. The layer's copies are spectators, and whatever the equation names is added to them. Every structure has that same count, which stay whole on the slab but are arranged anew, and its energy is taken against the layer alone, as its own search arranged it, which needn't be the lowest way. What is added can squeeze the spectators into the rest of a small cell, which can cost more than on a wide face at this coverage. Only a metal atom that is added, bare or in a complex, may bond to spectators, and not if one of its ligands is their like. Any other bond to one counts as another species, and so as another step. Whether such a layer would form, or last at a process's temperature, isn't tested here.", "the_layer_alone_in_rev-vdW-DF2": {"copies_by_their_bonds": {"N to 3 Ru": 10}}, "known_errors": ["Against 9 binding energies of H, O and small molecules on Ru, Rh and Ir, derived from measurements, the mean absolute error was 0.33 eV (29% of the mean size) in rev-vdW-DF2, 0.49 (43%) in r²SCAN+rVV10, 0.33 (29%) in optB88-vdW and 0.29 (25%) in RPBE. In rev-vdW-DF2, all of them were too strong. RPBE's error is mostly that of NH₃ and two alkanes, which it binds too weakly or not at all. In rev-vdW-DF2, 7 differences between them of over 0.2 eV (0.61 on average) were 25% off, and 100% had the right sign. So rev-vdW-DF2 missed our pass mark (0.2 eV and 25%, with differences under 50% off and 85% right in sign). Trends between faces are barely tested. No measured case had a halogen, a precursor or a large ligand, or was on Mo or a compound.", "In all 26 whole reactions that were checked against tabulated enthalpies (of metal halides, carbonyls and RuO₄), all four methods put the way from the gaseous precursor to the film too far uphill, by a mean 1.6 to 1.9 eV a molecule (47% to 57% of the mean size). Their spread doesn't show this error, and how it's shared among the steps is unknown.", "That check is of clean faces. Among spectators only two values were checked, water's binding among O on Ru and CO's barrier to burning among O on Rh (with 0.44 of a layer, against the measured 0.5), and the mean absolute error was 0.18 eV (20% of the mean size) in rev-vdW-DF2, 0.33 (37%) in r²SCAN+rVV10, 0.18 (21%) in optB88-vdW and 0.27 (30%) in RPBE. These are too few for a pass.", "A lower arrangement may exist. A fragment that is no step's reactant has seldom had such a start.", "Of 161 random states and tops on covered faces, a search twice as long from another seed found one lower by over 0.1 eV for 29 (18%), by 1.12 eV at most, and only a higher one for 25. It found one for 1 of the 2 that had none.", "In 14 random cases with no spin in the narrower cells, VASP's r²SCAN+rVV10 gave the saddles' heights over their two ends within 0.008 eV of this program's on average (1.0% of their mean size), and 0.04 eV at worst."], "search": "The learned potential PET-MAD relaxed 56 starts, and then 32 changes to the lowest. Some were set aside, as a spectator broke up (3 starts). Another learned potential relaxed the lowest again. DFT relaxed 5 of the proposed structures.", "reaction": "Ru(solid) + HF(g) → RuF* + 0.5 H2(g)", "its_energy_eV": {"covered": {"rev-vdW-DF2": 1.19, "r²SCAN+rVV10": 1.15, "optB88-vdW": 1.03, "RPBE": 1.39, "range": "0.36 eV, 30% of their mean size (0.16 eV without RPBE)", "signs": "agree"}, "clean": {"rev-vdW-DF2": 0.25, "r²SCAN+rVV10": 0.18, "optB88-vdW": 0.12, "RPBE": 0.26}}, "rise_from_the_clean_face_eV": {"rev-vdW-DF2": 0.94, "r²SCAN+rVV10": 0.97, "optB88-vdW": 0.92, "RPBE": 1.13, "range": "0.21 eV, 21% of their mean size (0.05 eV without RPBE)", "signs": "agree"}, "in_rev-vdW-DF2": {"bonded": "Ru to 3 Ru; Ru to a spectator's N", "bonded_on_the_clean_face": "Ru to 3 Ru", "bonds_to_the_slab_Å": {"Ru1–Ru(s)": [2.33, 2.68, 2.69]}, "own_bonds_Å": {"Ru1–F2": 1.94}, "bader_charge_e": -0.08, "bader_charges_e": {"Ru1": 0.6, "F2": -0.68}, "work_function_eV": {"the_layer_alone": 2.71, "with_it": 3.47}, "wavenumbers_cm-1": "68 105 149 182 222 516", "to_the_nearest_spectators_Å": ["Ru1–N(l) 1.94", "Ru1–N(l) 3.03", "Ru1–N(l) 3.31"], "structure_Å": "Ru1 0.00 0.00 1.86; F2 -0.09 -1.31 3.29; Ru(s) -1.86 -0.56 -0.01; Ru(s) 0.88 -0.52 -0.23; Ru(s) -0.48 1.86 -0.01; N(l) 0.83 1.71 1.49; N(l) -1.88 -2.25 1.11; N(l) -3.24 0.20 1.17"}, "run_times": ["a search for a fragment's layers with the learned potential PET-MAD (104 atoms): 1,012 s on 16 vCPUs (AMD EPYC).", "anneals by molecular dynamics, and relaxations with a learned potential, and not DFT (84 atoms): 112 s on one shared H100.", "relaxations with a learned potential, and not DFT, 2 runs (84 to 86 atoms): 1 s each on one shared H100.", "rev-vdW-DF2 relaxation of a slab in our DFT code, 10 runs (84 to 86 atoms): 34 to 210 s each on 16 vCPUs (AMD EPYC).", "rev-vdW-DF2 single point on a slab in our DFT code, with a search for lower electronic states, 3 runs (84 to 86 atoms): 15 to 406 s each on 16 vCPUs (AMD EPYC, Intel Xeon).", "a search for a fragment's poses with the learned potential PET-MAD (66 atoms): 97 s on 16 vCPUs (AMD EPYC).", "a search for a fragment's poses among spectators with the learned potential PET-MAD (86 atoms): 162 s on 16 vCPUs (AMD EPYC).", "r²SCAN+rVV10 single point on a slab in our DFT code, with a search for lower electronic states, 2 runs (84 to 86 atoms): 114 to 152 s each on 16 vCPUs (AMD EPYC).", "optB88-vdW single point on a slab in our DFT code, with a search for lower electronic states, 2 runs (84 to 86 atoms): 36 to 68 s each on 16 vCPUs (AMD EPYC, Intel Xeon).", "RPBE single point on a slab in our DFT code, with a search for lower electronic states, 2 runs (84 to 86 atoms): 31 to 43 s each on 16 vCPUs (AMD EPYC).", "rev-vdW-DF2 force constants of an adsorbate by finite differences in our DFT code (86 atoms): 251 s on 16 vCPUs (Intel Xeon)."]}